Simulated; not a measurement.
{"step": "Ni(CO)* → Ni* + CO*", "face": "Ni(111)", "about": "Part of a network of reactions for the thermal atomic layer deposition of Ni on itself. The slab was cut from the crystal at rev-vdW-DF2's lattice (a = 3.497 Å), and is 6.1 Å thick, with its lowest 50% of atoms held. It's a magnet in rev-vdW-DF2, with up to 0.7 μB on an atom, and the learned potentials that proposed its structures take no spin. In rev-vdW-DF2's tests of this slab with Cl, CO and an adatom, a finer k-mesh than the energies' moved an energy of adsorption by up to 0.01 eV (0.8%), a wider cell (where the site was the same) by 0.007 eV (0.4%), and more held layers by 0.01 eV (0.6%), where the percentages are of those energies' mean size. r²SCAN+rVV10 makes the clean slab a stronger magnet than rev-vdW-DF2 does (0.81 μB an atom against 0.65), and can stand apart on it: counted from CH₄ and H₂, it puts a C atom 0.48 eV higher, against at most 0.13 on the pure metals without spin.", "method": "Plane-wave PAW DFT in our DFT code. rev-vdW-DF2 made the structures and vibrations, from starts that learned potentials proposed, and r²SCAN+rVV10, optB88-vdW and RPBE are single points on those structures. optB88-vdW is close kin to rev-vdW-DF2, so their agreement shows little, and RPBE has no dispersion, so it binds large fragments too weakly. A star marks what is adsorbed. Each fragment is alone in its cell on a clean face, where a film that grows is crowded and rough. Energies are electronic, with no zero-point energy unless they say so. The slab is Ni64, with its lowest 32 atoms held, in a cell of 0.85 nm² by 22.5 Å, with a dipole correction. Its k-mesh is 2×2 shifted for structures and 3×3 shifted for energies, which are extrapolated from a Gaussian smearing of 0.2 eV. Each energy had a search for lower electronic states. rev-vdW-DF2's also tested for a magnet, and the other methods have spin only where it found one. Wavenumbers are with the slab held still, so by the reduced mass the stretch of a bond to one of its atoms is too low, by up to about half where that atom is much the lighter. Reactants and products are each at their lowest found, and apart, from runs that aren't among those timed here. Atoms count as bonded within 1.22 times the sum of their covalent radii plus 0.1 Å, and hollows of different stacking aren't told apart.", "search": "The learned potential PET-MAD began 18 scans and 40 guesses with the bonds half made, and refined the lowest, which it also tried at 24 other places. Another learned potential climbed from 32 copies of the lowest tops. DFT tried 3 of the lowest paths, and a lower one may exist. Moves between sites and conformers are taken to be faster than the step. One calculator jumped between all these structures, which is the likely cause of any warning on its trajectory's energy.", "known_errors": ["Against 15 barriers of small molecules on Ru, Rh, Ir and NiAl, derived from measurements (three are those of functionals that match molecular beams, one of them RPBE), the mean absolute error was 0.41 eV (46% of the mean size) in rev-vdW-DF2, 0.50 (55%) in r²SCAN+rVV10, 0.35 (39%) in optB88-vdW and 0.16 (18%) in RPBE. On average rev-vdW-DF2 put the 7 from the gas 0.56 eV (77%) too low, the 5 splittings on the surface 0.29 eV (31%) too low and the 3 recombinations 0.28 eV (22%) too high. In rev-vdW-DF2, 29 differences between them of over 0.2 eV (0.87 on average) were 58% off, and 86% had the right sign. So rev-vdW-DF2 missed our pass mark (0.2 eV and 25%, with differences under 50% off and 85% right in sign). RPBE met it. Trends between faces are barely tested. No measured case had a halogen, a precursor or a large ligand, or was on Mo or a silicide.", "In all 26 whole reactions that were checked against tabulated enthalpies (of metal halides, carbonyls and RuO₄), all four methods put the way from the gaseous precursor to the film too far uphill, by a mean 1.6 to 1.9 eV a molecule (47% to 57% of the mean size). Their spread doesn't show this error, and how it's shared among the steps is unknown.", "A random 162 steps were searched again on PET-MAD alone, about three times as hard and from another seed. In rev-vdW-DF2 its top was over 0.1 eV lower (about 14% of a typical barrier) in 24, and that much higher in 11. Only 10 of the lower ones were converged saddles that lead to the products, and those were at most 0.5 eV lower.", "As a test of the program alone, VASP made r²SCAN+rVV10 single points on the same structures for 1099 steps of smaller fragments without spin. Its barriers differed from our DFT code's by a mean 0.004 eV (0.6% of their mean size), and by at most 0.03."], "outcome": "The top is a saddle that was converged on DFT's forces, with a negative curvature along its mode. DFT relaxations from its two sides gave the structures before and after it. Those could stop at 0.05 eV/Å, so either may be a shelf and no true minimum.", "top_above_the_reactants_eV": {"rev-vdW-DF2": 0.09, "r²SCAN+rVV10": 0.16, "optB88-vdW": 0.06, "RPBE": 0.01, "range": "0.15 eV, of values near zero (0.10 eV without RPBE)"}, "reaction_energy_eV": {"rev-vdW-DF2": -0.03, "r²SCAN+rVV10": 0.11, "optB88-vdW": -0.06, "RPBE": -0.14, "range": "0.25 eV, of values near zero (0.17 eV without RPBE)", "signs": "differ"}, "rates": {"about": "By transition-state theory, at kT/h over the highest in free energy of the top and the two sides, with no tunnelling, diffusion or count of equivalent paths. Where two fragments meet, a constant is per site, and is to be multiplied by both coverages. The adsorbate's atoms vibrate harmonically on a rigid slab, with imaginary modes and those under 50 cm⁻¹ raised to that, which understates the entropy of what is loosely bound.", "°C": [200, 300, 400], "forward": {"rev-vdW-DF2_zero_point_change_to_the_top_eV": 0.0, "rev-vdW-DF2_prefactor_over_the_top_at_300_°C_per_s": "4.5e+12", "log10_rate_constant_per_s": {"rev-vdW-DF2": [11.7, 11.9, 12.0], "r²SCAN+rVV10": [11.0, 11.3, 11.5], "optB88-vdW": [12.0, 12.1, 12.2], "RPBE": [12.6, 12.6, 12.6], "range": [1.6, 1.3, 1.1], "range_without_RPBE": [1.0, 0.8, 0.7]}}, "backward": {"rev-vdW-DF2_zero_point_change_to_the_top_eV": -0.01, "rev-vdW-DF2_prefactor_over_the_top_at_300_°C_per_s": "2.3e+12", "log10_rate_constant_per_s": {"rev-vdW-DF2": [11.2, 11.4, 11.5], "r²SCAN+rVV10": [11.9, 12.0, 12.1], "optB88-vdW": [11.1, 11.3, 11.5], "RPBE": [10.8, 11.1, 11.3], "range": [1.1, 0.9, 0.8], "range_without_RPBE": [0.8, 0.7, 0.6]}}}, "in_rev-vdW-DF2": {"apart": {"Ni(CO)*": "Ni to 3 Ni; C to 3 Ni", "Ni*": "Ni to 3 Ni", "CO*": "C to 3 Ni"}, "along_the_path": {"before": {"eV_against_the_top_on_the_structures_mesh": -0.08, "parting_Ni1–C2_Å": 2.35, "bonded": "Ni to 3 Ni; C to 3 Ni"}, "top": {"eV_against_the_top_on_the_structures_mesh": 0.0, "parting_Ni1–C2_Å": 2.98, "bonded": "Ni to 3 Ni; C to 3 Ni"}, "after": {"eV_against_the_top_on_the_structures_mesh": -0.11, "parting_Ni1–C2_Å": 3.85, "bonded": "Ni to 3 Ni; C to 3 Ni"}}, "at_the_top": {"bonds_to_the_slab_Å": {"Ni1–Ni(s)": [2.24, 2.26, 2.45], "C2–Ni(s)": [1.91, 1.95, 1.96]}, "own_bonds_Å": {"C2–O3": 1.19}, "bader_charge_e": -0.27, "bader_charges_e": {"Ni1": 0.16, "C2": 0.63, "O3": -1.06}, "work_function_eV": {"clean": 5.33, "with_it": 5.21}, "d_band_centre_of_the_bonded_atoms_when_clean_eV": -1.46, "moment_of_the_cell_μB": {"clean": 41.45, "with_it": 41.06}, "largest_move_of_a_slab_atom_Å": 0.16, "wavenumbers_cm-1": "49 128 138 144 219 284 301 353 1713", "structure_Å": "Ni1 0.00 0.00 1.78; C2 1.64 2.46 1.41; O3 1.61 2.50 2.60; Ni(s) 1.58 0.95 0.16; Ni(s) 0.39 -1.25 -0.04; Ni(s) -0.92 0.99 -0.03; Ni(s) 0.37 3.12 0.08; Ni(s) 2.84 3.10 0.08"}}, "doubts": ["Some of these results are doubtful; see the notes after them."], "notes_on_the_results": {"doubts": ["On a rigid slab the saddle has no imaginary mode, so its lowest one is left out of the rates."]}, "run_times": ["a search for a fragment's poses with the learned potential PET-MAD (67 atoms): 370 s on 16 vCPUs (Intel Xeon).", "a search for a step's saddles with the learned potential PET-MAD (67 atoms): 509 s on 16 vCPUs (AMD EPYC).", "rev-vdW-DF2 search for a saddle and its ends in our DFT code, with the learned potential PET-MAD choosing the steps (67 atoms): 1,721 s on 16 vCPUs (Intel Xeon).", "rev-vdW-DF2 relaxation of a slab in our DFT code (64 atoms): 78 s on 16 vCPUs (AMD EPYC).", "rev-vdW-DF2 single point on a slab in our DFT code, with a search for lower electronic states, 3 runs (64 to 67 atoms): 145 to 168 s each on 16 vCPUs (AMD EPYC, Intel Xeon).", "r²SCAN+rVV10 single point on a slab in our DFT code, with a search for lower electronic states, 2 runs (64 to 67 atoms): 550 to 1,156 s each on 16 vCPUs (AMD EPYC, Intel Xeon).", "optB88-vdW single point on a slab in our DFT code, with a search for lower electronic states, 2 runs (64 to 67 atoms): 158 to 257 s each on 16 vCPUs (AMD EPYC, Intel Xeon).", "RPBE single point on a slab in our DFT code, with a search for lower electronic states, 2 runs (64 to 67 atoms): 316 to 372 s each on 16 vCPUs (AMD EPYC, Intel Xeon).", "searches for saddles and their ends with a learned potential, and not DFT (67 atoms): 29 s on one shared H100.", "rev-vdW-DF2 force constants of an adsorbate by finite differences in our DFT code (67 atoms): 740 s on 16 vCPUs (Intel Xeon)."]}